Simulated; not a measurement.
{"formula": "Mg8RhIr2", "space_group": "Immm", "property": "Bader charges", "method": {"name": "r²SCAN, with Bader's analysis of the density", "program": "our DFT code", "known_error": "In our tests on over 100 crystals, our DFT code's and VASP's mean charges of an element differed by 0.01 e in the median, and by about 0.3 e at most, in perchlorates, where our DFT code's match a calculation with all the electrons."}, "notes": ["Sites are numbered by element in the order of the structure's list, and are given only where an element's atoms differ by 0.05 e or more.", "A Bader charge is not an oxidation state: in a salt it's usually smaller, and in an alloy it also counts how the atoms share the space.", "Our own script averages the atoms' charges, and gives any maximum of the density on a bond between two like atoms of a non-metal or metalloid to those atoms.", "Electrons between the atoms, as in an electride, count as an atom's unless the density has a maximum there.", "The values leave out spin–orbit coupling."], "values": {"mean_charges_e": {"Mg": 1.5, "Rh": -3.95, "Ir": -4.01}, "charges_of_unlike_sites_e": {"Mg1": 1.46, "Mg2": 1.51, "Mg3": 1.51}, "mean_basin_volumes_Å3": {"Mg": 6.5, "Rh": 47.1, "Ir": 46.5}}, "structure": {"cell": {"a": 4.354, "b": 7.193, "c": 12.293}, "sites": [["Mg", "4g", 0, 0.3116, 0], ["Mg", "4i", 0, 0, 0.1452], ["Mg", "8l", 0, 0.2169, 0.3434], ["Rh", "2b", 0, 0.5, 0.5], ["Ir", "4j", 0.5, 0, 0.3042]], "relaxed_in": "r²SCAN", "starting_structure": "a calculated one from the Alexandria database"}, "ground_state": {"method": "r²SCAN", "program": "our DFT code", "energy_above_hull_meV_per_atom": 40, "magnetic_order": "none"}, "run_times": {"this_property": ["Our DFT code, r²SCAN single point with Bader charges (11 atoms, 480 k-points): 37 s on 4 vCPUs (AMD EPYC)."]}}